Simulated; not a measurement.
{"formula": "Hf2Mn5B4", "space_group": "Fmmm", "property": "relaxed structure and formation energy", "method": {"name": "r²SCAN", "program": "dft", "known_error": "On magnetic metals in our tests, it missed measured formation enthalpies by 0.08 eV per atom and volumes by 2% on average. Its competing phases and elements may have used any of our builds. Put on one zero, their energies agreed within 0.13 meV per atom in nine of ten, but about one magnetic run in fifty ended in another state."}, "notes": ["The values with spin–orbit coupling rest on a further run, with no atom moved and the spins started along c. All the others leave it out.", "The hull is built from a list of measured and predicted phases of these elements, in the same method. Most of those were relaxed by a learned potential and then loosely by DFT, which in a few left the potential's cell as it was.", "In our tests the cohesive energies of 22 transition metals missed by 0.4 eV per atom on average, and a compound carries its elements' errors in proportion.", "The states at the Fermi level are averaged over about 0.1 eV.", "A label such as Mn1 counts that element's sites, in the structure's order.", "Our list of phases has no other structure of this formula, so none was compared.", "r²SCAN can give a metal moments that are too large, or that the real one lacks, and can choose the wrong order."], "caution": "Some of these results are doubtful; see the notes after them.", "values": {"formation_energy_eV_per_atom": -0.356, "energy_above_hull_meV_per_atom": 227, "cohesive_energy_eV_per_atom": 5.23, "band_gap_eV": 0.0, "states_at_fermi_level_per_eV_per_atom": 0.46, "unenhanced_sommerfeld_coefficient_mJ_per_K2_per_mol_of_atoms": 1.07, "density_g_per_cm3": 9.04, "volume_Å3_per_atom": 11.27, "magnetic_order": "antiferromagnetic", "kind_of_order_is_decided_in_this_method": true, "net_moment_μB_per_formula_unit": 0.0, "formation_energy_with_spin_orbit_eV_per_atom": -0.357, "band_gap_with_spin_orbit_eV": 0.0, "states_at_fermi_level_with_spin_orbit_per_eV_per_atom": 0.46, "dimensions_of_bonding": 3, "is_polar": false, "nearest_neighbours_Å": {"Mn–B": 1.96, "Hf–B": 2.62}, "neighbours": {"Hf": "6 B at 2.62 Å, 10 Mn (4 at 2.86, 2 at 2.89 and 4 at 3.04 Å) and 3 Hf (1 at 3.21 and 2 at 3.43 Å)", "Mn1": "4 B at 1.96 Å, 4 Mn at 2.58 Å and 4 Hf at 2.89 Å", "Mn2": "4 B at 2.38 Å, 6 Mn (2 at 2.40, 2 at 2.58 and 2 at 2.83 Å) and 4 Hf at 3.04 Å", "Mn3": "4 B at 2.08 Å, 4 Mn (2 at 2.40 and 2 at 2.83 Å) and 4 Hf at 2.86 Å [MnB₄ tetrahedron]", "B": "5 Mn (1 at 1.96, 2 at 2.08 and 2 at 2.38 Å), 1 B at 2.13 Å and 3 Hf at 2.62 Å"}, "lowest_mixture_of_other_formulas": [{"formula": "HfB2", "space_group": "P6/mmm", "share_of_atoms": 0.545, "formation_energy_eV_per_atom": -1.07, "structure_is_from": "the Materials Project"}, {"formula": "Mn", "share_of_atoms": 0.455}], "energy_above_that_mixture_meV_per_atom": 227}, "structure": {"cell": {"a": 4.797, "b": 9.144, "c": 11.309}, "sites": [["Hf", "8i", 0, 0, 0.3582], ["Mn", "4a", 0, 0, 0], ["Mn", "8e", 0.25, 0.25, 0], ["Mn", "8f", 0.25, 0.25, 0.25], ["B", "16m", 0, 0.1162, 0.1461]], "relaxed_in": "r²SCAN", "before_relaxation": {"source": "a guess, made by putting other elements into a known structure and scaling its cell", "space_group": "Fmmm", "cell": {"a": 5.012, "b": 9.047, "c": 10.869}, "sites": [["Hf", "8i", 0, 0, 0.3561], ["Mn", "4a", 0, 0, 0], ["Mn", "8e", 0.25, 0.25, 0], ["Mn", "8f", 0.25, 0.25, 0.25], ["B", "16m", 0, 0.1615, 0.1304]]}}, "notes_on_the_results": {"notes": ["DFT reaches this structure both by itself and after a learned potential has taken the relaxation's first steps. No distortion of lower symmetry was looked for, except any that an order of spins or orbitals brings, so the crystal may be unstable against one.", "The crystal's relaxation moved far from the starting structure.", "The formation energy is relative to hcp Hf, antiferromagnetic δ-Mn (lower in r²SCAN than its usual form) and α-rhombohedral B."]}, "run_times": {"relaxation_and_ground_state": ["The learned potential PET-OMat, first guess at the structure, which DFT may not use (11 atoms): 8 s on 4 vCPUs (AMD EPYC).", "r²SCAN single point, 8 runs (11 atoms): from 13 s (96 k-points, spin-polarised) to 31 s (320 k-points, spin-polarised, light settings) on 4 vCPUs (AMD EPYC), summing to 3.0 min.", "r²SCAN single point, 27 runs (spin-polarised): from 9 s (11 atoms, 8×8×8 k-mesh, light settings) to 70 s (22 atoms, 256 k-points, light settings) on 16 vCPUs (AMD EPYC), summing to 10 min.", "r²SCAN relaxation, 7 runs (spin-polarised): from 13 s (11 atoms, 108 k-points, 7 steps) to 42 s (22 atoms, 180 k-points, 7 steps) on 16 vCPUs (AMD EPYC), summing to 3.0 min.", "r²SCAN single point with band energies (22 atoms, 360 k-points, bands at 182 k-points, spin-polarised): 57 s on 16 vCPUs (AMD EPYC).", "r²SCAN single point with density of states (22 atoms, 108 k-points, 864-point k-mesh for the density of states, spin-polarised): 36 s on 16 vCPUs (AMD EPYC).", "r²SCAN+SOC single point with density of states (22 atoms, 108 k-points, 864-point k-mesh for the density of states): 2.1 min on 16 vCPUs (AMD EPYC).", "Together these used 4.8 vCPU-hours."]}}